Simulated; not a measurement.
{"formula": "IrPd2In4", "space_group": "I4/mmm", "property": "relaxed structure and formation energy", "method": {"name": "r²SCAN", "program": "dft", "known_error": "On alloys and other crystals with few anions or none in our tests, it missed measured formation enthalpies by 0.05 eV per atom and volumes by 1.5% on average. Its competing phases and elements may have used any of our builds. Put on one zero, their energies agreed within 0.13 meV per atom in nine of ten, but about one magnetic run in fifty ended in another state."}, "notes": ["A learned potential took the relaxation's first steps, and DFT finished it. No distortion of lower symmetry was looked for, except any that an order of spins or orbitals brings, so the crystal may be unstable against one.", "The values with spin–orbit coupling rest on a further run, with no atom moved. All the others leave it out.", "The hull is built from a list of measured and predicted phases of these elements, in the same method. Most of those were relaxed by a learned potential and then loosely by DFT, which in a few left the potential's cell as it was.", "In our tests the cohesive energies of 22 transition metals missed by 0.4 eV per atom on average, and a compound carries its elements' errors in proportion.", "The states at the Fermi level are averaged over about 0.1 eV.", "The formation energy is relative to fcc Ir, fcc Pd (ferromagnetic in r²SCAN, unlike the real metal; the moments lower that metal by about 10 meV per Pd atom) and tetragonal In.", "Our list of phases has no other structure of this formula, so none was compared."], "structure": {"cell": {"a": 6.387, "c": 6.58}, "sites": [["Ir", "2a", 0, 0, 0], ["Pd", "4c", 0, 0.5, 0], ["In", "8f", 0.25, 0.25, 0.25]], "relaxed_in": "r²SCAN", "before_relaxation": {"source": "a calculated one from the Alexandria database", "space_group": "I4/mmm", "cell": {"a": 6.489, "c": 6.551}, "sites": [["Ir", "2a", 0, 0, 0], ["Pd", "4c", 0, 0.5, 0], ["In", "8f", 0.25, 0.25, 0.25]]}}, "values": {"formation_energy_eV_per_atom": -0.368, "energy_above_hull_meV_per_atom": 89, "cohesive_energy_eV_per_atom": 3.93, "band_gap_eV": 0.0, "states_at_fermi_level_per_eV_per_atom": 0.58, "unenhanced_sommerfeld_coefficient_mJ_per_K2_per_mol_of_atoms": 1.36, "density_g_per_cm3": 10.69, "volume_Å3_per_atom": 19.17, "magnetic_order": "none", "formation_energy_with_spin_orbit_eV_per_atom": -0.366, "band_gap_with_spin_orbit_eV": 0.0, "states_at_fermi_level_with_spin_orbit_per_eV_per_atom": 0.58, "dimensions_of_bonding": 3, "is_polar": false, "nearest_neighbours_Å": {"Ir–In": 2.79, "Pd–In": 2.79}, "neighbours": {"Ir": "8 In at 2.79 Å and 4 Pd at 3.19 Å [distorted cuboctahedron]", "Pd": "8 In at 2.79 Å and 2 Ir at 3.19 Å", "In": "2 Ir at 2.79 Å, 4 Pd at 2.79 Å and 6 In (4 at 3.19 and 2 at 3.29 Å)"}, "shortest_distances_of_other_pairs_Å": {"Pd–Pd": 3.29}, "lowest_mixture_of_other_formulas": [{"formula": "Pd2In3", "space_group": "P-3m1", "share_of_atoms": 0.714, "formation_energy_eV_per_atom": -0.556, "structure_is_from": "the Materials Project"}, {"formula": "IrIn2", "space_group": "Fm-3m", "share_of_atoms": 0.214, "formation_energy_eV_per_atom": -0.282, "structure_is_from": "Alexandria"}, {"formula": "Ir", "share_of_atoms": 0.071}], "energy_above_that_mixture_meV_per_atom": 89}, "notes_on_the_results": {"notes": ["No lower state came from starting with parallel or opposed spins."]}, "run_times": {"relaxation_and_ground_state": ["The learned potential PET-MAD, first guess at the structure, which DFT may not use (7 atoms): 11 s on 4 vCPUs (AMD EPYC).", "r²SCAN single point, 11 runs: from 8 s (7 atoms, 4×4×4 k-mesh, spin-polarised) to 25 s (7 atoms, 256 k-points, spin-polarised, light settings) on 4 vCPUs, summing to 2.6 min.", "r²SCAN single point, 3 runs (14 atoms, 128 k-points, spin-polarised, light settings): 8 to 11 s each on 16 vCPUs (AMD EPYC), summing to 30 s.", "r²SCAN relaxation (7 atoms, 7×7×7 k-mesh, 6 steps): 15 s on 4 vCPUs (AMD EPYC).", "r²SCAN single point with band energies (7 atoms, 7×7×7 k-mesh, bands at 150 k-points): 18 s on 4 vCPUs (AMD EPYC).", "r²SCAN single point with density of states (7 atoms, 6×6×6 k-mesh, 12×12×12 k-mesh for the density of states): 18 s on 4 vCPUs (AMD EPYC).", "r²SCAN+SOC single point with density of states (7 atoms, 6×6×6 k-mesh, 12×12×12 k-mesh for the density of states): 18 s on 16 vCPUs (AMD EPYC).", "Together these used 27 vCPU-minutes."]}}